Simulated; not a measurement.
{"formula": "Ag7Zn", "space_group": "Fm-3m", "property": "electric field gradients and quadrupole couplings", "method": {"name": "r²SCAN", "program": "dft", "known_error": "In our tests on 74 crystals, 83 quadrupole couplings of various elements lay typically 10% from the measured ones, and within 25% four times in five, though small ones can be far off."}, "notes": ["The gradients are for atoms at rest. Vzz is the tensor's principal value of largest size. A site's number counts its element's sites in the structure's order."], "caution": "Some of these results are doubtful; see the notes after them.", "values": {"sites": {"Ag1": {"Vzz_1e21_V_per_m2": 0.0}, "Ag2": {"Vzz_1e21_V_per_m2": 1.77, "asymmetry": 0.89, "Vzz_axis": "along ⟨110⟩ (towards a neighbouring Zn)"}, "Zn": {"Vzz_1e21_V_per_m2": 0.0}}}, "structure": {"cell": {"a": 8.147}, "sites": [["Ag", "4a", 0, 0, 0], ["Ag", "24d", 0, 0.25, 0.25], ["Zn", "4b", 0.5, 0.5, 0.5]], "relaxed_in": "r²SCAN", "starting_structure": "a calculated one from the Alexandria database"}, "ground_state": {"method": "r²SCAN", "program": "dft", "energy_above_hull_meV_per_atom": 12, "magnetic_order": "none"}, "notes_on_the_results": {"notes": ["At Ag2, a coarser mesh of k-points changes the gradient by 13%.", "By Löwdin's projections, Ag2's d orbitals hold 9.88 electrons, and dxy + dx²−y² − (dxz + dyz)/2 − dz² is 0.00, with z along the axis of Vzz. These counts move charge from anions to cations, so they compare only between sites with like neighbours, and to about 0.03 electron. A positive imbalance makes Vzz more positive, but uneven p orbitals, which aren't counted, often outweigh it.", "Where the asymmetry is near 1, Vzz's sign and axis say little."]}, "run_times": {"this_property": ["r²SCAN single point with electric field gradients, 2 runs (8 atoms): 11 s (11×11×11 k-mesh) and 18 s (14×14×14 k-mesh) on 4 vCPUs (AMD EPYC).", "r²SCAN single point (8 atoms, 9×9×9 k-mesh): 11 s on 4 vCPUs (AMD EPYC).", "Together these used 2.7 vCPU-minutes."]}}